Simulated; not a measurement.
{"formula": "BeCdSn2As4", "space_group": "I-4", "property": "point defect", "of": {"defect": "Sb on Sn's site", "site": ["Sn", "2d", 0, 0.5, 0.75]}, "method": {"name": "r²SCAN+rVV10 supercell at one k-point, searched from several starting structures in PBEsol, corrected for its size, and set against HSE06's band edges", "program": "VASP 6.6.1, with our DFT code for the band edges and the permittivity, and pydefect 0.10.1 for the correction"}, "notes": ["Charges from +1 to −3 were calculated, in a supercell of 48 atoms whose images lie 10.9 Å apart. There, at one mean-value k-point, away from Γ, VASP relaxed 22 defect structures with PBEsol, and then, with r²SCAN+rVV10, the best at each charge that the defect held. A relaxation stops, often at its first step in the second functional, once it is predicted to gain under 4 meV more in the first or 8 meV in the second, and that gain is counted. One that runs out of steps may have up to 50 meV left. The size correction (after Kumagai and Oba) uses a static permittivity of 13.9 to 14.1 by axis, from our DFT code's perturbation theory with r²SCAN. That functional gives this crystal a direct gap of only 0.51 eV, so the permittivity is a rough one, from a coarse k-mesh that avoids the points of high symmetry. Of two sites it is on the one that is lowest at a charge of +1, by 0.18 eV in PBEsol. Its other charges were started only there, and on another site its levels may differ.", "Only the nearest neighbours are listed, so longer bonds may be left out.", "The remaining notes are on the crystal's structure and ground state.", "With spin–orbit coupling a gap in r²SCAN+rVV10 is usually too narrow, so it needn't be nearer the real one than the gap without."], "caution": "Some of these results are doubtful; see the notes after them.", "structure": {"cell": {"a": 5.817, "c": 11.733}, "sites": [["Be", "2a", 0, 0, 0], ["Cd", "2c", 0, 0.5, 0.25], ["Sn", "2b", 0, 0, 0.5], ["Sn", "2d", 0, 0.5, 0.75], ["As", "8g", 0.2238, 0.2248, 0.8854]], "relaxed_in": "r²SCAN+rVV10", "starting_structure": "a calculated one from the Open Quantum Materials Database"}, "values": {"host_band_gap_eV": 0.83, "stable_charges": [1, 0], "transition_levels": [{"charges": "+1/0", "above_valence_band_eV": 0.83, "below_conduction_band_eV": 0.01, "kind": "shallow donor"}], "formation_energy_with_fermi_level_at_valence_band_top_eV": {"+1": 0.17, "0": 1.0, "-1": 2.53}, "formation_energy_with_fermi_level_in_mid_gap_eV": 0.59, "growth_for_these_energies": {"favours_the_defect": "most", "chemical_potentials_from_elements_at_0_K_eV": {"Sb": 0.0, "Sn": -0.31}, "in_equilibrium_with": ["the phases into which the crystal would decompose, in its place", "elemental Sb", "solid BeSnAs₂ from the Materials Project", "solid BeAs₂ (structure by analogy)"]}}, "ground_state": {"method": "r²SCAN+rVV10", "program": "our DFT code", "energy_above_hull_meV_per_atom": 22, "magnetic_order": "none"}, "notes_on_the_results": {"notes": ["Aligned by the mean electrostatic potential, HSE06's valence-band top lies 0.17 eV below r²SCAN+rVV10's, and its conduction-band bottom 0.19 eV above r²SCAN+rVV10's, whose gap is 0.48 eV with the supercell's settings. These values leave out spin–orbit coupling, which narrows the ground state's gap by 0.10 eV. Unless it is said below, a deep level stays put while those edges move, so its depth changes by that edge's shift.", "The level (+1/0) is shallow: no deeper state of its electron was found by a search that began in PBEsol, and a hydrogen-like model with a calculated band mass of 0.084 free-electron masses binds it by under 0.01 eV. No negative state was found to be stable in the gap (though the crossing (+1/−1) lies only 0.34 eV inside the conduction band).", "At a charge of +1, it has 4 As at 2.62 Å, where Sn had 4 As at 2.60 Å.", "At a charge of −1 it or the atoms near it can rearrange, but the best such structure that was found misses being stable by 0.69 eV where it comes nearest: it has 3 As at 2.62 to 2.68 Å, where Sn had 4 As at 2.60 Å (of which 1 As is now 3.21 Å away), and lies 1.1 Å off the site.", "These energies put the crystal 22 meV per atom above its competing phases of other formulas, which is within the functional's error, so it is taken as level with them, which narrows the chemical potentials' range or fixes them.", "These numbers aren't settled, and are only for information. With the Fermi level at the valence-band top, the formation energy came out at 5.35 eV at a charge of −3.", "With the Fermi level at the valence-band top, the formation energy is 3.87 eV at a charge of −2. By these runs that charge is never stable, and in a larger cell the defect may not keep it.", "The remaining notes are on the crystal's structure and ground state.", "In r²SCAN+rVV10, a gap as narrow as this crystal's is often half the real one, or less."], "on_the_method": {"known_error": "Twenty donors' levels were 0.15 eV from measured ones on average, but the seven deeper than 0.1 eV were 0.4 off and the worst 1.4; formation energies were 0.5 eV off for Schottky and Frenkel pairs, nearly all in halides, and a like calculation of neutral oxygen vacancies was 0.8 eV off."}}, "run_times": {"this_property": ["Our DFT code, r²SCAN single point, 2 runs (8 atoms): 9 s (4×4×4 k-mesh) and 15 s (200 k-points) on 4 vCPUs (AMD EPYC).", "Our DFT code, r²SCAN single point with band energies, 2 runs (8 atoms, 128 k-points): 10 s (bands at 3 k-points) and 24 s (bands at 97 k-points) on 4 vCPUs (AMD EPYC).", "Our DFT code, HSE06 single point with band energies (8 atoms, 75 k-points, bands at 1 k-point): 44 s on 16 vCPUs (AMD EPYC).", "Our DFT code, r²SCAN single point with band energies (8 atoms, 5×5×5 k-mesh, bands at 4 k-points): 15 s on 4 vCPUs (AMD EPYC).", "Our DFT code, r²SCAN DFPT permittivity and Born charges with their ground state (8 atoms, 4×4×4 k-mesh): 3.2 min on 16 vCPUs (AMD EPYC).", "Our DFT code, r²SCAN DFPT Γ-point phonons with their ground state (8 atoms, 4×4×4 k-mesh): 11 min on 16 vCPUs (AMD EPYC).", "pydefect, finite-size charge corrections, 23 runs: 2 to 3 s each on 4 vCPUs, summing to 52 s.", "Its runs, timed or not, include those on the perfect crystal, and any on an element, but not those behind its hull of competing phases."]}}